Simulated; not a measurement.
{"step": "Ru(acac)(CO)* → Ru(acac)* + CO*", "abbreviations": {"acac": "acetylacetonate, C5H7O2"}, "face": "RuAl(110)", "about": "Part of a network of reactions for the thermal atomic layer deposition of RuAl on itself. The slab was cut from the crystal at rev-vdW-DF2's lattice (a = 2.993 Å), and is 6.3 Å thick, with its lowest 50% of atoms held and Al and Ru outermost. In rev-vdW-DF2 its surface energy is 42% above that of the lowest face that was tried, (100), at chemical potentials midway between those of the film's equilibria with its two neighbouring solids. In rev-vdW-DF2's tests of this slab with Cl, CO and an adatom, a finer k-mesh than the energies' moved an energy of adsorption by up to 0.007 eV (0.4%), a wider cell (where the site was the same) by 0.01 eV (0.6%), and more held layers by 0.05 eV (2.7%), where the percentages are of those energies' mean size. The clean slab has no moment in rev-vdW-DF2, but r²SCAN+rVV10 has a magnetic state that is 1 meV an atom lower, which isn't used.", "method": "Plane-wave PAW DFT in our DFT code. rev-vdW-DF2 made the structures and vibrations, from starts that learned potentials proposed, and r²SCAN+rVV10, optB88-vdW and RPBE are single points on those structures. optB88-vdW is close kin to rev-vdW-DF2, so their agreement shows little, and RPBE has no dispersion, so it binds large fragments too weakly. A star marks what is adsorbed. Each fragment is alone in its cell on a clean face, where a film that grows is crowded and rough. Energies are electronic, with no zero-point energy unless they say so. The slab is Al56Ru56, with its lowest 56 atoms held, in a cell of 1.77 nm² by 25 Å, with a dipole correction. Its k-mesh is 2×2 shifted for structures and 3×3 shifted for energies, which are extrapolated from a Gaussian smearing of 0.2 eV. Each energy had a search for lower electronic states. rev-vdW-DF2's also tested for a magnet, and the other methods have spin only where it found one. Wavenumbers are with the slab held still, so by the reduced mass the stretch of a bond to one of its atoms is too low, by up to about half where that atom is much the lighter. Reactants and products are each at their lowest found, and apart, from runs that aren't among those timed here. Atoms count as bonded within 1.22 times the sum of their covalent radii plus 0.1 Å, and hollows of different stacking aren't told apart.", "search": "The learned potential PET-MAD began 18 scans and 40 guesses with the bonds half made, and refined the lowest, which it also tried at 24 other places. Another learned potential climbed from 32 copies of the lowest tops. DFT tried 3 of the lowest paths, and a lower one may exist. Moves between sites and conformers are taken to be faster than the step. One calculator jumped between all these structures, which is the likely cause of any warning on its trajectory's energy.", "known_errors": ["Against 15 barriers of small molecules on Ru, Rh, Ir and NiAl, derived from measurements (three are those of functionals that match molecular beams, one of them RPBE), the mean absolute error was 0.41 eV (46% of the mean size) in rev-vdW-DF2, 0.50 (55%) in r²SCAN+rVV10, 0.35 (39%) in optB88-vdW and 0.16 (18%) in RPBE. On average rev-vdW-DF2 put the 7 from the gas 0.56 eV (77%) too low, the 5 splittings on the surface 0.29 eV (31%) too low and the 3 recombinations 0.28 eV (22%) too high. In rev-vdW-DF2, 29 differences between them of over 0.2 eV (0.87 on average) were 58% off, and 86% had the right sign. So rev-vdW-DF2 missed our pass mark (0.2 eV and 25%, with differences under 50% off and 85% right in sign). RPBE met it. Trends between faces are barely tested. No measured case had a halogen, a precursor or a large ligand, or was on Mo or a silicide.", "In all 26 whole reactions that were checked against tabulated enthalpies (of metal halides, carbonyls and RuO₄), all four methods put the way from the gaseous precursor to the film too far uphill, by a mean 1.6 to 1.9 eV a molecule (47% to 57% of the mean size). Their spread doesn't show this error, and how it's shared among the steps is unknown.", "A random 162 steps were searched again on PET-MAD alone, about three times as hard and from another seed. In rev-vdW-DF2 its top was over 0.1 eV lower (about 14% of a typical barrier) in 24, and that much higher in 11. Only 10 of the lower ones were converged saddles that lead to the products, and those were at most 0.5 eV lower.", "As a test of the program alone, VASP made r²SCAN+rVV10 single points on the same structures for 1099 steps of smaller fragments without spin. Its barriers differed from our DFT code's by a mean 0.004 eV (0.6% of their mean size), and by at most 0.03."], "outcome": "The top is a saddle that was converged on DFT's forces, with a negative curvature along its mode. DFT relaxations from its two sides gave the structures before and after it. Those could stop at 0.05 eV/Å, so either may be a shelf and no true minimum.", "top_above_the_reactants_eV": {"rev-vdW-DF2": 0.52, "r²SCAN+rVV10": 0.59, "optB88-vdW": 0.5, "RPBE": 0.4, "range": "0.19 eV, 38% of their mean size (0.09 eV without RPBE)"}, "reaction_energy_eV": {"rev-vdW-DF2": -0.03, "r²SCAN+rVV10": 0.06, "optB88-vdW": -0.08, "RPBE": -0.27, "range": "0.33 eV, 300% of their mean size (0.14 eV without RPBE)", "signs": "differ"}, "rates": {"about": "By transition-state theory, at kT/h over the highest in free energy of the top and the two sides, with no tunnelling, diffusion or count of equivalent paths. Where two fragments meet, a constant is per site, and is to be multiplied by both coverages. The adsorbate's atoms vibrate harmonically on a rigid slab, with imaginary modes and those under 50 cm⁻¹ raised to that, which understates the entropy of what is loosely bound.", "°C": [200, 300, 400], "forward": {"rev-vdW-DF2_zero_point_change_to_the_top_eV": 0.0, "rev-vdW-DF2_prefactor_over_the_top_at_300_°C_per_s": "2.5e+13", "log10_rate_constant_per_s": {"rev-vdW-DF2": [7.9, 8.9, 9.6], "r²SCAN+rVV10": [7.1, 8.2, 9.1], "optB88-vdW": [8.0, 9.0, 9.7], "RPBE": [9.1, 9.9, 10.5], "range": [2.0, 1.7, 1.4], "range_without_RPBE": [0.9, 0.8, 0.6]}}, "backward": {"rev-vdW-DF2_zero_point_change_to_the_top_eV": -0.01, "rev-vdW-DF2_prefactor_over_the_top_at_300_°C_per_s": "7.2e+11", "log10_rate_constant_per_s": {"rev-vdW-DF2": [6.2, 7.2, 7.9], "r²SCAN+rVV10": [6.3, 7.3, 8.0], "optB88-vdW": [5.8, 6.8, 7.6], "RPBE": [4.9, 6.1, 6.9], "range": [1.4, 1.2, 1.1], "range_without_RPBE": [0.5, 0.5, 0.4]}}}, "in_rev-vdW-DF2": {"apart": {"Ru(acac)(CO)*": "Ru to 2 Al and 2 Ru; C to 1 Ru (×3); O to 1 Ru; O to 1 Al and 1 Ru", "Ru(acac)*": "Ru to 2 Al and 2 Ru; C to 1 Ru (×2); O to 2 Al and 1 Ru", "CO*": "C to 1 Ru"}, "along_the_path": {"before": {"eV_against_the_top_on_the_structures_mesh": -0.23, "parting_Ru1–C16_Å": 2.07, "bonded": "Ru to 1 Al and 2 Ru; C to 1 Ru (×4); O to 1 Al and 1 Ru"}, "top": {"eV_against_the_top_on_the_structures_mesh": 0.0, "parting_Ru1–C16_Å": 2.95, "bonded": "Ru to 1 Al and 2 Ru; C to 1 Ru (×4); O to 2 Al and 1 Ru"}, "after": {"eV_against_the_top_on_the_structures_mesh": -0.14, "parting_Ru1–C16_Å": 3.23, "bonded": "Ru to 2 Al and 2 Ru; C to 1 Ru (×2); O to 2 Al and 1 Ru; C to 2 Ru"}}, "at_the_top": {"bonds_to_the_slab_Å": {"Ru1–Ru(s)": [2.27, 2.56], "Ru1–Al(s)": [2.46], "C6–Ru(s)": [2.14], "O7–Al(s)": [2.09, 2.33], "O7–Ru(s)": [2.17], "C8–Ru(s)": [2.21], "C10–Ru(s)": [2.38], "C16–Ru(s)": [1.88]}, "own_bonds_Å": {"C2–C6": 1.5, "C6–O7": 1.37, "C6–C8": 1.48, "C8–C10": 1.44, "C10–C11": 1.52, "Ru1–O15": 1.91, "C10–O15": 1.37, "C16–O17": 1.17}, "bader_charge_e": -1.61, "bader_charges_e": {"Ru1": 0.05, "C2": 0.03, "C6": 0.45, "O7": -1.23, "C8": -0.12, "C10": 0.46, "C11": 0.04, "O15": -1.02, "C16": 0.72, "O17": -1.12}, "work_function_eV": {"clean": 4.91, "with_it": 4.64}, "d_band_centre_of_the_bonded_atoms_when_clean_eV": -0.83, "largest_move_of_a_slab_atom_Å": 0.26, "wavenumbers_cm-1": "56i 63 81 96 112 132 149 176 199 201 217 227 239 268 283 289 353 386 393 430 436 456 530 562 625 798 826 885 935 994 995 1004 1075 1161 1216 1226 1345 1349 1369 1413 1416 1419 1429 1857 2909 2917 2989 2996 3017 3027 3035", "structure_Å": "Ru1 0.00 0.00 1.74; C2 -4.26 1.97 3.12; H3 -5.02 1.24 2.84; H4 -3.78 1.64 4.06; H5 -4.74 2.94 3.30; C6 -3.21 2.08 2.04; O7 -2.79 0.90 1.50; C8 -2.18 3.14 2.17; H9 -2.57 4.05 2.63; C10 -0.77 2.91 2.41; C11 -0.01 3.94 3.22; H12 1.07 3.91 2.98; H13 -0.38 4.95 3.03; H14 -0.12 3.71 4.30; O15 -0.28 1.66 2.65; C16 -1.94 -2.22 1.76; O17 -2.34 -2.54 2.82; Al(s) -1.34 1.12 0.01; Ru(s) 1.35 0.25 -0.06; Ru(s) -1.23 -1.58 0.14; Ru(s) -3.79 2.08 -0.02; Al(s) -3.73 -0.60 -0.01; Ru(s) -1.27 3.67 0.22"}}, "notes": ["Whatever has over nine atoms other than H is in a wider cell than the rest. Each energy is taken against its own cell's clean slab."], "run_times": ["a search for a fragment's poses with the learned potential PET-MAD (129 atoms): 1,207 s on 16 vCPUs (Intel Xeon).", "a search for a step's saddles with the learned potential PET-MAD (129 atoms): 1,773 s on 16 vCPUs (AMD EPYC).", "rev-vdW-DF2 search for a saddle and its ends in our DFT code, with the learned potential PET-MAD choosing the steps (129 atoms): 1,884 s on 16 vCPUs (AMD EPYC).", "rev-vdW-DF2 relaxation of a slab in our DFT code (112 atoms): 59 s on 16 vCPUs (Intel Xeon).", "rev-vdW-DF2 single point on a slab in our DFT code, with a search for lower electronic states, 3 runs (112 to 129 atoms): 43 to 1,091 s each on 16 vCPUs (AMD EPYC, Intel Xeon).", "r²SCAN+rVV10 single point on a slab in our DFT code, with a search for lower electronic states, 2 runs (112 to 129 atoms): 177 to 255 s each on 16 vCPUs (AMD EPYC).", "optB88-vdW single point on a slab in our DFT code, with a search for lower electronic states, 2 runs (112 to 129 atoms): 235 to 302 s each on 16 vCPUs (Intel Xeon).", "RPBE single point on a slab in our DFT code, with a search for lower electronic states, 2 runs (112 to 129 atoms): 69 to 199 s each on 16 vCPUs (AMD EPYC, Intel Xeon).", "searches for saddles and their ends with a learned potential, and not DFT (129 atoms): 15 s on one shared H100.", "rev-vdW-DF2 force constants of an adsorbate by finite differences in our DFT code, 3 runs (129 atoms): 870 to 3,260 s each on 16 vCPUs (AMD EPYC, Intel Xeon)."]}